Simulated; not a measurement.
{"material": "Pd₂In", "family": "compounds of solder joints and wire bonds", "design": {"compound": "Pd2In", "pad": "Pd", "solder": "In"}, "formula": "Pd2In", "started_from": "a structure of the plain compound from a list of calculated crystals, which a learned potential may have relaxed", "space_group_of_that_start": "Pnma", "method": "r²SCAN, at 0 K, with the cell and atoms relaxed and without spin–orbit coupling", "check_against_measurements": {"summary": "For plain compounds the change of volume passed its check against diffraction, where differences between two missed by 1.6 percentage points (root mean square, 106 crystals), or 2.1 for those of Fe and Co (19). Differences in the heat missed calorimetry's by 11 kJ for each mole of atoms on 44 crystals, and by 9 on 8 of Fe and Co. Young's modulus was compared with measurements on 15, one of them calculated in another structure, while Fe₃Al, tried later, gave no value. The energy above rivals is unchecked.", "properties": {"change of volume": {"bar": "met", "least_change_taken_as_resolved": "2.2 percentage points"}, "heat of reaction": {"bar": "missed, with an error in a change of 11 kJ for each mole of atoms, against a bar of 8 and 27 for predicting no change", "least_change_taken_as_resolved": "11.1 kJ/mol of atoms"}, "Young's modulus": {"bar": "missed, with an error in a ratio of a factor of 1.33, against a bar of 1.22 and 1.58 for predicting no change", "least_change_taken_as_resolved": "34%"}}}, "warnings": "The compound is in the lowest of the ordered structures that were tried, which isn't always the one that is known, and it may form only when hot or under pressure. Most measured compounds of Cu, Ni, Fe and Co give out more heat than is calculated, so a positive heat needn't mean that one doesn't form. The rivals are the elements and a list of binary compounds, calculated in the same way, with no solid solutions or ternary compounds. Phonons aren't tested.", "volume_change_on_forming_from_the_solid_elements_percent": -11.69, "heat_of_formation_kJ_per_mole_of_atoms": -55.58, "energy_above_its_rivals_kJ_per_mole_of_atoms": -1.26, "rivals_lowest_mixture_by_shares_of_the_atoms": {"Pd3In": 0.333, "Pd5In3": 0.667}, "largest_move_of_an_atom_on_relaxing_angstrom": 0.01, "largest_strain_of_the_cells_shape_percent": 0.2, "passes_the_test_of_stability": true, "test_of_stability": "On relaxing, no atom moves by over 0.6 Å and the cell's shape strains by at most 12%. The crystal also lies at most 5 kJ for each mole of atoms above its rivals, or, if the compound without additives already lies above its own rivals, at most 5 kJ more than that.", "volume_cubic_angstrom_per_atom": 16.52, "density_g_per_cm3": 10.978, "structure_before_relaxing": {"cell_angstrom": [[5.7269, 0.0, 0.0], [0.0, 4.2561, 0.0], [0.0, 0.0, 8.3818]], "symbols": ["In", "In", "In", "In", "Pd", "Pd", "Pd", "Pd", "Pd", "Pd", "Pd", "Pd"], "fractional_positions": [[0.32384, 0.25, 0.10003], [0.67616, 0.75, 0.89997], [0.82384, 0.25, 0.39997], [0.17616, 0.75, 0.60003], [0.42824, 0.25, 0.76922], [0.57176, 0.75, 0.23078], [0.92824, 0.25, 0.73078], [0.07176, 0.75, 0.26922], [0.1559, 0.75, 0.92717], [0.8441, 0.25, 0.07283], [0.6559, 0.75, 0.57283], [0.3441, 0.25, 0.42717]]}, "structure_after_relaxing": {"cell_angstrom": [[5.6647, 0.0, 0.0], [-0.0, 4.2238, 0.0], [0.0, 0.0, 8.2853]], "symbols": ["In", "In", "In", "In", "Pd", "Pd", "Pd", "Pd", "Pd", "Pd", "Pd", "Pd"], "fractional_positions": [[0.32338, 0.25, 0.10015], [0.67662, 0.75, 0.89985], [0.82338, 0.25, 0.39985], [0.17662, 0.75, 0.60015], [0.43059, 0.25, 0.76996], [0.56941, 0.75, 0.23004], [0.93059, 0.25, 0.73004], [0.06941, 0.75, 0.26996], [0.15674, 0.75, 0.92787], [0.84326, 0.25, 0.07213], [0.65674, 0.75, 0.57213], [0.34326, 0.25, 0.42787]]}, "hill_moduli_GPa": {"young": 103.9, "bulk": 145.9, "shear": 37.6}, "elastic_constants_in_the_relaxed_structures_axes_GPa": [[211.9, 123.4, 83.6, 0.0, 0.0, 0.0], [123.4, 181.3, 137.6, 0.0, 0.0, 0.0], [83.6, 137.6, 233.0, 0.0, 0.0, 0.0], [0.0, 0.0, 0.0, 51.6, -0.0, -0.0], [0.0, 0.0, 0.0, -0.0, 17.5, -0.0], [0.0, 0.0, 0.0, -0.0, -0.0, 49.0]], "elasticity": "Voigt order xx, yy, zz, yz, xz, xy, with engineering shears, from stresses under strains of about 1% with the atoms relaxed. The moduli are Hill's means for random grains.", "run_times": ["r²SCAN relaxation of the cell, 2 runs (12 atoms): 57 to 58 s each on 16 vCPUs (AMD EPYC).", "r²SCAN relaxation in a strained cell, 9 runs (12 atoms): 86 to 159 s each on 16 vCPUs (AMD EPYC, Intel Xeon).", "r²SCAN bands in the DFT code (12 atoms): 16 s on 16 vCPUs (AMD EPYC)."]}